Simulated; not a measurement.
{"formula": "Sr2MnAsO6", "space_group": "I4/m", "property": "effective masses", "method": {"name": "r²SCAN+U without spin–orbit coupling or phonons, as the bare bands' conductivity masses, averaged over each edge's carriers at 300 K", "program": "The DFT code and BoltzTraP2 26.3.1", "known_error": "We have no test on magnets, whose masses depend strongly on the functional and the U."}, "notes": ["A carrier's mass is the harmonic mean over directions.", "The distance to the next band is the least at one k-point, among the states within 0.1 eV of the edge.", "A density-of-states mass is that of one band with both spins which would hold as many carriers.", "The moments are held in their order, which a real crystal may have lost at 300 K. Another order, even of nearly the same energy, can halve or double a heavy mass.", "These masses can depend strongly on the U, and with the same U two codes differed by a quarter in one of our tests. Real carriers in such a crystal may hop as small polarons, which are left out.", "Coordinates of k are in the reciprocal axes of the conventional cell.", "The remaining notes are on the crystal's structure and ground state.", "In our tests on oxides, the gap in r²SCAN with a U missed measured ones by 0.5 eV on average, and was about as often too wide as too narrow.", "r²SCAN+U can choose the wrong magnetic order, or give one to a crystal that really has none."], "caution": "Some of these results are doubtful; see the notes after them.", "values": {"electron_mass_mₑ": 0.82, "electron_masses_by_direction_mₑ": {"in the ab plane": 1.4, "along c": 0.45}, "electron_density_of_states_mass_mₑ": 0.94, "effective_density_of_conduction_states_at_300_K_per_cm3": 2.3e+19, "conduction_bottom_at": "zone-boundary point k = (0.5, 0.5, 0.5)", "distance_to_the_next_conduction_band_of_its_spin_eV": 4.97, "distance_to_the_conduction_bottom_of_the_other_spin_eV": 1.4, "hole_mass_mₑ": 0.94, "hole_masses_by_direction_mₑ": {"in the ab plane": 1.6, "along c": 0.51}, "hole_density_of_states_mass_mₑ": 0.69, "effective_density_of_valence_states_at_300_K_per_cm3": 1.5e+19, "valence_top_at": "Γ", "distance_to_the_next_valence_band_of_its_spin_eV": 0.53, "distance_to_the_valence_top_of_the_other_spin_eV": 0.57}, "structure": {"cell": {"a": 5.341, "c": 8.052}, "sites": [["Sr", "4d", 0, 0.5, 0.25], ["Mn", "2a", 0, 0, 0], ["As", "2b", 0, 0, 0.5], ["O", "4e", 0, 0, 0.2766], ["O", "8h", 0.2251, 0.2824, 0]], "relaxed_in": "r²SCAN+U (U = 1.7 eV on Mn)", "starting_structure": "a calculated one from the Alexandria database"}, "ground_state": {"method": "r²SCAN+U", "program": "dft", "energy_above_hull_meV_per_atom": 99, "magnetic_order": "ferromagnetic"}, "notes_on_the_results": {"notes": ["The gap of these bands, 0.62 eV, is well under HSE06's, 1.79, but HSE06 can overstate the gaps of such compounds, so either may be the nearer.", "The remaining notes are on the crystal's structure and ground state.", "The gap depends on the magnetic order: on the k-points of the final runs in r²SCAN+U, an order with opposed spins at +11.3 meV per Mn has a gap about 0.5 eV wider than the given order's."]}, "run_times": {"this_property": ["r²SCAN+U single point with band energies, 6 runs (10 atoms, 8×8×8 k-mesh, spin-polarised): from 12 s (bands at 142 k-points) to 19 s (bands at 257 k-points) on 16 vCPUs (AMD EPYC), summing to 90 s.", "BoltzTraP2, band interpolation and Boltzmann transport (10 atoms, 2 bands, 684 irreducible k-points): 35 s on 4 vCPUs (AMD EPYC).", "Together these used 26 vCPU-minutes."]}}